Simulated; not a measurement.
{"formula": "CaO", "space_group": "Fm-3m", "property": "the volume at which its energy is least, and the bulk modulus", "method": {"name": "AFQMC on the volume, starting from the crystal as relaxed in r²SCAN", "program": "Our DFT code; VASP 6.6.1", "by_quantity": ["bulk modulus: AFQMC, under hydrostatic pressure; in a supercell of 8 atoms, carried to the infinite crystal by the RPA", "volume: AFQMC; in a supercell of 8 atoms, carried to the infinite crystal by the RPA"], "in_general": "Auxiliary-field quantum Monte Carlo (AFQMC), without a constraint, in a supercell of up to 168 electrons, carried to the infinite crystal by Hartree–Fock and the random-phase approximation (RPA). It takes three volumes, without vibrations. For twelve simple crystals its volumes lay 0.9% above the measurements in Goldzak et al. (2022) on average, and r²SCAN's 1.2%. Its bulk moduli missed by 2% (at most 8%), and r²SCAN's by 3%. Our DFT code does the random walk, with harder atomic datasets than a ground state's, at their own cutoff. VASP gives Hartree–Fock and the RPA. Our own scripts choose the supercells, extrapolate in the basis and the k-mesh, and add the parts.", "caveats": ["Our DFT code calculated the energy by auxiliary-field quantum Monte Carlo (AFQMC) at 12.47, 13.78 and 15.23 Å³ per atom, in a supercell of 8 atoms at one k-point, with a basis made from PBEsol's orbitals. VASP carried it to the infinite crystal by the random-phase approximation (RPA) on Hartree–Fock orbitals.", "The errors are judged from the walk's noise, and from our tests on other crystals against measurements and in larger supercells."]}, "notes": ["Our DFT code calculated the energy by auxiliary-field quantum Monte Carlo (AFQMC) at 12.47, 13.78 and 15.23 Å³ per atom, in a supercell of 8 atoms at one k-point, with a basis made from PBEsol's orbitals. VASP carried it to the infinite crystal by the random-phase approximation (RPA) on Hartree–Fock orbitals.", "The errors are judged from the walk's noise, and from our tests on other crystals against measurements and in larger supercells. The curve's shape is r²SCAN's: the volume takes only its slope from AFQMC, and the bulk modulus its curvature too."], "values": {"volume_by_AFQMC_in_Å³_per_atom": 13.9, "correction_by_AFQMC_to_the_volume_in_%": 0.9, "bulk_modulus_by_AFQMC_in_GPa": 114}, "structure": {"cell": {"a": 4.795}, "sites": [["Ca", "4a", 0, 0, 0], ["O", "4b", 0.5, 0.5, 0.5]], "relaxed_in": "r²SCAN", "starting_structure": "a measured one from the Crystallography Open Database"}, "notes_on_the_results": {"notes": ["Volume by AFQMC: 13.90 ± 0.15 Å³ per atom, with the atoms at rest, which is 0.9% larger than r²SCAN's 13.78. That makes a = 4.809 ± 0.017 Å. The difference is no more than the error, so it doesn't settle which volume is the larger.", "Bulk modulus by AFQMC: 114 ± 8 GPa, at that volume. On the same path r²SCAN gives 117 GPa, at its own volume.", "From the smallest volume to the largest, AFQMC's energy changes by −25 meV per atom, and r²SCAN's by −8. Of AFQMC's, Hartree–Fock gives −88, the RPA's correlation 87 and the walk −24.", "Found in the same way, and set against r²SCAN's, the volume with Hartree–Fock alone is about 4% larger, and with the RPA on Hartree–Fock orbitals it is about the same."], "on_the_method": {"uncertainty_of_the_calculation": {"bulk modulus": "8 GPa", "volume": "0.15 Å³ per atom"}}}, "run_times": {"this_calculation": ["Our DFT code, PBEsol ground state (2 atoms, 150 k-points): 3 s on 4 vCPUs (Intel Xeon).", "Our DFT code, r²SCAN relaxation in a fixed cell, 3 runs (2 atoms, 11×11×11 k-mesh, 1 step): 1 to 4 s each on 4 vCPUs (Intel Xeon), summing to 6 s.", "Our DFT code, free-projection AFQMC energy with its PBEsol orbitals, 3 runs (8 atoms, 1 k-point, 56 correlated electrons, 182 orbitals): from 5.5 min (statistical error of 1.3 meV per atom) to 21 min (statistical error of 0.9 meV per atom) on 32 vCPUs (Intel Xeon), summing to 37 min."]}}